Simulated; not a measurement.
{"formula": "SrNi4B4", "space_group": "P4_2/n", "property": "optical response and colour of a metal", "method": {"name": "r²SCAN", "program": "dft", "known_error": "In our tests on 21 metals, its reflectance near 633 nm missed the measured one by 4 percentage points in the median, but by 19 to 28 in copper, TiN and AuAl₂, and in an earlier test by 38 in VN."}, "notes": ["The spectrum is that of independent particles, without local fields or spin–orbit coupling. The free electrons' damping isn't calculated, but taken as 0.1 eV. The transitions between bands are smeared by 0.1 eV, and their lifetimes, which would smooth peaks and dips, are left out.", "A reflectance is a flat surface's at normal incidence, and the colour is that of its mirror reflection in daylight. They and ε are means over polarisations. The film is free-standing and has that mean ε, and the sunlight is AM1.5G. The sphere is far smaller than the wavelength, and a value for a range is a mean over photon energy.", "The lowest plasmon is taken as the first energy at which ε₁ rises through zero with an ε₂ under 2, or under 5 if that zero is sharp. The strongest peak of energy loss can lie far higher. Over 8 eV ε₁ often grazes zero, so the plasmon can be many eV wide, and another zero could have counted. Its energy hasn't been tested against measurement."], "structure": {"origin_choice": 2, "cell": {"a": 7.261, "c": 3.695}, "sites": [["Sr", "2a", 0.25, 0.25, 0.25], ["Ni", "8g", 0.1093, 0.6466, 0.1562], ["B", "8g", 0.0446, 0.9194, 0.1551]], "relaxed_in": "r²SCAN", "starting_structure": "a calculated one from the Alexandria database"}, "values": {"unscreened_plasma_energy_of_free_electrons_eV": 3.66, "least_unscreened_plasma_energy_over_polarisations_eV": 3.31, "polarisation_of_plasmon_and_onset": "along c", "lowest_plasmon_eV": 15.93, "interband_onset_eV": null, "reflectance_percent": {"450 nm": 46, "550 nm": 49, "633 nm": 52, "650 nm": 53}, "permittivity_at_633_nm": {"ε1": -1.3, "ε2": 15}, "interband_ε2": {"0.5 eV": 61, "0.75 eV": 44, "1 eV": 33, "1.25 eV": 22, "1.5 eV": 17, "2 eV": 15, "3 eV": 9.9, "5 eV": 6.8}, "plasmonic_quality_−ε1/ε2_at_633_nm": 0.08, "colour_CIELAB": {"L*": 76, "a*": 1, "b*": 4, "C*": 4}, "sunlight_absorbed_by_an_opaque_piece_percent": 43, "daylight_through_a_10_nm_film_percent": 31, "width_of_hyperbolic_range_eV": 0.0, "absorption_of_a_small_sphere_in_water_um2_per_um3": {"400 to 700 nm": 20, "700 to 1350 nm": 6.1}, "mean_interband_ε2_from_800_to_2500_nm": 33}, "ground_state": {"method": "r²SCAN", "program": "dft", "energy_above_hull_meV_per_atom": 112, "magnetic_order": "none"}, "notes_on_the_results": {"notes": ["The free electrons' plasma energy is 3.66 eV (3.3 across c and 4.3 along c). The plasmon is given for light polarised along c, where the crystal conducts best. That polarisation's ε₁ first rises through zero at 3.35 eV, but with an ε₂ of 7.9 that is too damped to count as a plasmon. The lowest zero that is sharp, or has little loss, is the plasmon at 15.93 eV.", "For light polarised along c, the ε₂ of the transitions between bands is already over 1 at 0.3 eV, the lowest energy that is looked at, so no onset is given. A clear window, in which it stays under 1 just above the plasmon, is looked for only where the plasmon lies under 5 eV.", "At 633 nm, by axis, ε is 0.39 + 17i across c and −4.6 + 12i along c. Depending on the polarisation, it reflects 51% across c and 55% along c, a contrast of 4 points.", "The absorption of a small sphere of it in water has no strong, clear peak between 0.5 and 5 eV, but rises to 63 μm² per μm³ by 5 eV. The sphere's plasmon needs ε₁ near −3.5 and a small ε₂.", "From 6.45 eV to 8 eV, the highest that is looked at, ε₁ is negative for one polarisation and positive for another, and that is the widest of several such stretches. But to count as hyperbolic it has to be larger in size than ε₂ in both, and no such range is 0.05 eV wide. Within that stretch it comes nearest at 7.56 eV, where ε is 0.75 + 4.2i across c and −0.70 + 3.9i along c."]}, "run_times": {"this_property": ["r²SCAN single point with independent-particle optics (18 atoms, 300 k-points, 150-point k-mesh for the optics, 211 bands, k·p interpolation between the k-points): 83 s on 16 vCPUs (Intel Xeon)."]}}